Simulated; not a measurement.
{"formula": "Ca4Ag3F12", "space_group": "Im-3", "property": "magnetic moments under pressure", "method": {"name": "r²SCAN, from cells of slightly less and more volume with the shape and atoms relaxed, at 0 K", "program": "dft", "known_error": "In our tests of r²SCAN on three strongly magnetic metals, the net moment's fall with pressure was within 12% of the measured one in two of them, but three times too small in YFe₂, and in 29 crystals whose d ln m/d ln V was 1 or more, another meta-GGA found no magnetic order in half, and typically differed by a factor of two in the rest."}, "notes": ["The remaining notes are on the crystal's structure and ground state.", "Without a U, r²SCAN can turn an insulating oxide or halide with moments into a metal.", "r²SCAN can give a metal moments that are too large, or that the real one lacks, and can choose the wrong order."], "caution": "The crystal's structure or ground state is in some doubt; see the notes after the results.", "structure": {"cell": {"a": 8.499}, "sites": [["Ag", "6b", 0, 0.5, 0.5], ["Ca", "8c", 0.25, 0.25, 0.25], ["F", "24g", 0, 0.1914, 0.3156]], "relaxed_in": "r²SCAN", "starting_structure": "a calculated one from the Alexandria database"}, "values": {"log_moment_slope_with_log_volume": 0.05, "hydrostatic_bulk_modulus_GPa": 70.4}, "ground_state": {"method": "r²SCAN", "program": "dft", "energy_above_hull_meV_per_atom": 82, "magnetic_order": "ferromagnetic", "kind_of_order_is_decided_in_this_method": false}, "notes_on_the_results": {"notes": ["With 2% less and more volume (steps of 0.02 in ln V), and the shape and atoms relaxed, in the same magnetic order, the pressure changes by +1.47 and −1.34 GPa, which is a bulk modulus of 70.4 GPa.", "The integral of the spin density's size, which is 0.06 μB per atom, changes by −0.09% when squeezed and by +0.09% when stretched, so d ln m/d ln V is 0.05. The net moment doesn't change.", "The remaining notes are on the crystal's structure and ground state.", "The magnetic order is undecided, since the lowest states are too close to rank with confidence."]}, "run_times": {"this_property": ["r²SCAN relaxation in a fixed cell, 3 runs (19 atoms, 256 k-points, spin-polarised): from 16 s to 19 s (both of those: 3 steps) on 16 vCPUs (AMD EPYC), summing to 54 s."]}}